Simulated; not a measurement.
{"formula": "LaScNi2As2", "space_group": "P-3m1", "property": "band gap", "method": {"name": "HSE06, without phonons or spin–orbit coupling", "program": "dft", "known_error": "In our tests HSE06 closed several narrow gaps, of up to 0.3 eV, and an optical one of 0.75 eV. A zero can also be false where the real crystal has a lower symmetry."}, "structure": {"cell": {"a": 4.08, "c": 7.477}, "sites": [["La", "1a", 0, 0, 0], ["Sc", "1b", 0, 0, 0.5], ["Ni", "2d", "1/3", "2/3", 0.2965], ["As", "2d", "1/3", "2/3", 0.7238]], "relaxed_in": "r²SCAN", "starting_structure": "a calculated one from the Alexandria database"}, "values": {"band_gap_eV": 0.0}, "ground_state": {"method": "r²SCAN", "program": "dft", "energy_above_hull_meV_per_atom": 47, "band_gap_eV": 0.0, "magnetic_order": "none"}, "run_times": {"this_property": ["HSE06 single point with band energies (6 atoms, 196 k-points, bands at 4 k-points): 21 s on 16 vCPUs (AMD EPYC)."]}}